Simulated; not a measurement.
{"title": "Si₃H₈(g) → SiH(SiH₃)₂* + H*, at two bonded surface atoms (bare Ge and bare Ge) on otherwise H-covered Ge(110)", "sort": "dissociative adsorption", "process": "epitaxy on Ge from the vapour, or its doping, pretreatment or contamination", "equation": "Si₃H₈(g) → SiH(SiH₃)₂* + H*", "surface": "H-covered Ge(110): unreconstructed. Each dangling bond bears H, except at the reacting site. The site is two bonded surface atoms (Ge and Ge), which are bare. What it costs to uncover a site isn't counted. In the equation, * marks a group on the surface.", "molecules": ["trisilane"], "series": [{"series": "dissociative adsorption, as the reaction changes (crystal: Ge; face: (110); cover of the other sites: H; at two bonded surface atoms (bare Ge and bare Ge))", "what_changes": "the reaction", "here": "Si₃H₈(g) → SiH(SiH₃)₂* + H*"}, {"series": "dissociative adsorption, as the crystal changes (reaction: Si₃H₈(g) → SiH(SiH₃)₂* + H*; face: (110); cover of the other sites: H; site: two bonded surface atoms)", "what_changes": "the crystal", "here": "Ge, at two bonded surface atoms (bare Ge and bare Ge)"}, {"series": "dissociative adsorption, as the face changes (reaction: Si₃H₈(g) → SiH(SiH₃)₂* + H*; crystal: Ge; cover of the other sites: H)", "what_changes": "the face", "here": "(110), at two bonded surface atoms (bare Ge and bare Ge)"}], "method": {"slab": "The slab has 5 atomic layers, and was built at the bulk's r²SCAN+rVV10 lattice constants. Its lowest layer is held, as is the underside's ending of H. The top's reconstruction and cover were chosen, and weren't tested against others. For this record DFT relaxed all but the 24 held atoms of the slab's 82 (Ge₆₀H₂₂), in a periodic cell of 12.00 by 11.31 Å at 90° (1.36 nm²) that is 27.5 Å high.", "dft": "Plane-wave PAW DFT in our DFT code, with a cutoff of 510 eV (around which the plane waves fade out), a 2×2 mesh of k-points shifted from Γ by 0.5 and 0.5 of a step, Gaussian smearing of 0.02 eV and a dipole correction. Each gas is one molecule in a box, at the same cutoff. Structures were converged on r²SCAN+rVV10's own forces, to 0.03 eV/Å unless a doubt says otherwise, by our optimiser, in which a learned potential only chooses the next point. Each energy is then a single point with a search for lower electronic states, magnetic ones included. The values in HSE06-D3(BJ), rev-vdW-DF2 and RPBE are such single points on r²SCAN+rVV10's structures, and not those methods' own minima or saddles. RPBE has no dispersion term, so can put a state that dispersion binds, as it does a large adsorbed molecule, far too high.", "search": "Paths were searched with the potential PET-MAD (PET-MAD-S 1.6, learned from r²SCAN without spin), with D3(BJ) added. From 2 choices of reacting atoms it relaxed 112 poses with the bonds half made, tried to climb from 16 of them to saddles, and drove the bonds from 10 other starts, and found 8 paths, repeats included. 4 of the lowest paths were then tried in DFT. The record gives one that runs downhill from the gas if there is one, and otherwise the lowest, preferring those without side reactions. Each saddle has a negative curvature in DFT, and was followed down on both sides. A lower path, or another reaction altogether, may exist. Any barrier between the gas and the path's start wasn't searched for in DFT.", "clusters": "A value “on a cluster” is the slab's in HSE06-D3(BJ), plus the named method's less HSE06-D3(BJ)'s on H20Ge6Si3, which is cut from each structure around the reacting atoms, with H on its 10 cut bonds. A gas is its own cluster. Those runs are our DFT code's, all-electron and scalar-relativistic, with the functionals in x2c-TZVPPall with added diffuse functions, and with no counterpoise correction. Whatever the cluster leaves out, such as most of a molecule's binding by dispersion, stays the hybrid's. As a test of the cut, the change from r²SCAN+rVV10 to HSE06-D3(BJ) in the barrier differs by 0.02 eV between cluster and slab, or 3% of that value.", "zero_point_terms": "They are harmonic, from the vibrations of 19 atoms at and around the reacting bonds, with all the others held. Each is for r²SCAN+rVV10's own states, and needn't suit a method whose value is between others.", "warnings": "The optimiser's points go through the program's interface for dynamics, which can warn of a trajectory's energy whenever the search jumps to an unrelated structure. A real change of electronic state at a given structure shows against its single point, and is then listed as a doubt."}, "known_errors": ["This sort of step missed our check against measurements. Against 3 measured activation energies of hydrides' and HCl's sticking on Si(001) and Ge(001), with zero-point terms added and the lowest of our mechanisms for each, r²SCAN+rVV10 was off by 0.33 eV on average (98% of their mean size), and too low in each. On the same structures the error was 0.26 eV (77%) in HSE06-D3(BJ), 0.21 eV (62%) in rev-vdW-DF2, 0.19 eV (57%) in RPBE. An apparent activation energy of sticking is only a rough measure of the saddle's energy from the gas.", "In 94 random steps of this kind, a second search with two to four times the tries found a path more than 0.1 eV lower, or one with no barrier, in 6, where barriers averaged 1.0 eV. Six slower ones hadn't ended, and neither search can find a mechanism that wasn't among its routes.", "On our structures, mostly of non-metals, VASP's single points repeated 133 of r²SCAN+rVV10's barriers to 0.008 eV on average (1% of their mean size), and 159 reaction energies to 0.012 eV (1%). A finer k-mesh moved such values by under 0.01 eV on average (under 1%), and by 0.17 eV at most.", "Energies are electronic ones, extrapolated to no smearing, with no zero-point, thermal or entropy terms and no spin–orbit coupling. They hold for this slab and coverage, and the slab's size wasn't varied for this case."], "reacting_bonds": {"site_and_mechanism": "SiH(SiH₃)₂ goes to a surface Ge atom and H to the other", "bonds_to_form": ["Si83–Ge8", "H92–Ge4"], "bonds_to_break": ["Si83–H92"]}, "outcome": "One saddle was found on the path.", "values": [{"quantity": "barrier", "definition": "The energy of the saddle less that of the path's start.", "eV": {"r²SCAN+rVV10": 0.7, "HSE06-D3(BJ)": 0.75, "rev-vdW-DF2": 0.79, "RPBE": 0.73, "ωB97M-V on a cluster": 0.89}, "agreement": "The slab's 3 methods with dispersion span 0.09 eV, or 13% of r²SCAN+rVV10's value.", "zero_point_term_to_add_eV": {"r²SCAN+rVV10": -0.03}}, {"quantity": "saddle's energy from the gas", "definition": "The energy of the saddle less that of the reactants apart. It's negative where the saddle lies below the gas's level.", "eV": {"r²SCAN+rVV10": 0.16, "HSE06-D3(BJ)": -0.02, "rev-vdW-DF2": 0.31, "RPBE": 1.04, "ωB97M-V on a cluster": 0.21}, "agreement": "The slab's 3 methods with dispersion lie on both sides of zero, and span 0.33 eV, or 206% of r²SCAN+rVV10's value. RPBE, without dispersion, has the same sign as r²SCAN+rVV10.", "zero_point_term_to_add_eV": {"r²SCAN+rVV10": -0.01}}, {"quantity": "reverse barrier", "definition": "The energy of the saddle less that of the path's end.", "eV": {"r²SCAN+rVV10": 2.0, "HSE06-D3(BJ)": 2.05, "rev-vdW-DF2": 1.73, "RPBE": 1.68, "ωB97M-V on a cluster": 2.19}, "agreement": "The slab's 3 methods with dispersion span 0.32 eV, or 16% of r²SCAN+rVV10's value.", "zero_point_term_to_add_eV": {"r²SCAN+rVV10": -0.06}}, {"quantity": "largest rise", "definition": "Each method's own largest rise from one state to a later one, between the reactants and the products, among the states that it calculated. In r²SCAN+rVV10 it's from the path's start to the saddle.", "eV": {"r²SCAN+rVV10": 0.7, "HSE06-D3(BJ)": 0.75, "rev-vdW-DF2": 0.79, "RPBE": 1.04, "ωB97M-V on a cluster": 0.89}, "agreement": "The slab's 3 methods with dispersion span 0.09 eV, or 13% of r²SCAN+rVV10's value.", "zero_point_term_to_add_eV": {"r²SCAN+rVV10": -0.03}}, {"quantity": "adsorption energy", "definition": "The energy of the path's start less that of the reactants apart. It's negative where the gas binds, before it reacts. Only places near the reacting sites were searched.", "eV": {"r²SCAN+rVV10": -0.54, "HSE06-D3(BJ)": -0.77, "rev-vdW-DF2": -0.48, "RPBE": 0.31, "ωB97M-V on a cluster": -0.68}, "agreement": "The slab's 3 methods with dispersion agree on the sign, and span 0.29 eV, or 54% of r²SCAN+rVV10's value. RPBE, without dispersion, has the opposite sign to r²SCAN+rVV10.", "zero_point_term_to_add_eV": {"r²SCAN+rVV10": 0.02}}, {"quantity": "reaction energy", "definition": "The energy of the path's end less that of the reactants apart. It's negative where the step releases energy. The product is the minimum in which this path ends, and may not be the lowest.", "eV": {"r²SCAN+rVV10": -1.84, "HSE06-D3(BJ)": -2.07, "rev-vdW-DF2": -1.42, "RPBE": -0.64, "ωB97M-V on a cluster": -1.99}, "agreement": "The slab's 3 methods with dispersion agree on the sign, and span 0.65 eV, or 35% of r²SCAN+rVV10's value. RPBE, without dispersion, has the same sign as r²SCAN+rVV10.", "zero_point_term_to_add_eV": {"r²SCAN+rVV10": 0.05}}], "rate_constants": {"about": "log₁₀ of rates in s⁻¹ over one saddle at one site, by harmonic transition-state theory. Each takes its method's energies, and r²SCAN+rVV10's quantum vibrations of the atoms that the zero-point terms cover, with those under 50 cm⁻¹ raised to that. The spread is that of the methods with dispersion. It isn't the whole error, since tunnelling, other paths, anharmonic motion and the other atoms' entropy are left out. None is given where a barrier is too low for the theory, or from a molecule that the method binds by under 3kT. They haven't been checked against measurements, and aren't rates of growth or etching.", "tables": [{"of": "From the gas over the saddle. It's for a free site and an ideal gas at 1 Torr, and holds while adsorbed molecules mostly desorb again. None is given where they would mostly fill the site.", "rates": [{"celsius": 300, "log10_per_second": {"r²SCAN+rVV10": -1.5, "HSE06-D3(BJ)": 0.1, "rev-vdW-DF2": -2.8, "RPBE": -9.2, "ωB97M-V on a cluster": -1.9}, "spread_in_decades": 2.9}, {"celsius": 400, "log10_per_second": {"r²SCAN+rVV10": -1.2, "HSE06-D3(BJ)": 0.2, "rev-vdW-DF2": -2.3, "RPBE": -7.8, "ωB97M-V on a cluster": -1.5}, "spread_in_decades": 2.5}, {"celsius": 500, "log10_per_second": {"r²SCAN+rVV10": -0.9, "HSE06-D3(BJ)": 0.2, "rev-vdW-DF2": -1.9, "RPBE": -6.7, "ωB97M-V on a cluster": -1.3}, "spread_in_decades": 2.1}]}, {"of": "From the path's start over the saddle. The molecule can desorb instead, so this doesn't rank gases by how readily they react.", "rates": [{"celsius": 300, "log10_per_second": {"r²SCAN+rVV10": 6.1, "HSE06-D3(BJ)": 5.7, "rev-vdW-DF2": 5.3, "RPBE": null, "ωB97M-V on a cluster": 4.5}, "spread_in_decades": 1.6}, {"celsius": 400, "log10_per_second": {"r²SCAN+rVV10": 7.0, "HSE06-D3(BJ)": 6.6, "rev-vdW-DF2": 6.3, "RPBE": null, "ωB97M-V on a cluster": 5.6}, "spread_in_decades": 1.4}, {"celsius": 500, "log10_per_second": {"r²SCAN+rVV10": 7.7, "HSE06-D3(BJ)": 7.3, "rev-vdW-DF2": 7.0, "RPBE": null, "ωB97M-V on a cluster": 6.4}, "spread_in_decades": 1.3}]}, {"of": "Backwards from the path's end over the saddle.", "rates": [{"celsius": 300, "log10_per_second": {"r²SCAN+rVV10": -3.9, "HSE06-D3(BJ)": -4.4, "rev-vdW-DF2": -1.6, "RPBE": -1.1, "ωB97M-V on a cluster": -5.7}, "spread_in_decades": 4.1}, {"celsius": 400, "log10_per_second": {"r²SCAN+rVV10": -1.4, "HSE06-D3(BJ)": -1.8, "rev-vdW-DF2": 0.6, "RPBE": 1.0, "ωB97M-V on a cluster": -2.9}, "spread_in_decades": 3.5}, {"celsius": 500, "log10_per_second": {"r²SCAN+rVV10": 0.5, "HSE06-D3(BJ)": 0.2, "rev-vdW-DF2": 2.2, "RPBE": 2.6, "ωB97M-V on a cluster": -0.8}, "spread_in_decades": 3.0}]}]}, "states": {"about": "All of these are r²SCAN+rVV10's, unless a key names another method. An atom's number is its place in the cell, and a bonded neighbour is any atom within about 1.3 times the sum of the covalent radii, which at a saddle can be a mere contact. Energies count from the surface before the step, with any arriving gas far away. An imaginary wavenumber is from DFT's curvature along a direction that the optimiser's model gave, so its size is a lower limit. Stiff vibrations are the harmonic ones above 1300 cm⁻¹, of the atoms around the reacting bonds alone. Bader's charges are left out where their basins were doubtful, and on a slab with covalent bonds between like atoms, where their signs can mislead. Löwdin's are on another scale, and are too positive by the electrons that their orbitals miss, as their mean shows. A slab's gap and edges are those of the whole thin slab at its k-points, surface states and underside included, so they aren't the material's own. Those points omit Γ, so they can overstate even the slab's gap, and serve only to compare states. Where a molecule has no bound empty level, its LUMO is a state of its box. The dipole is the whole cell's, and is positive where its positive end is on top.", "in_order": [{"state": "the surface before the step", "is": "a minimum", "stiff_vibrations_per_cm": [2015, 2043], "bonded_neighbours_Å": {"Ge4": "Ge8 2.43, Ge7 2.43, Ge16 2.43", "Ge8": "Ge4 2.43, Ge5 2.50, Ge20 2.57"}, "loewdin_charges_e": {"Ge4": 0.18, "Ge8": -0.08, "mean of all atoms": 0.03}, "gap_eV": {"r²SCAN+rVV10": 0.98, "HSE06-D3(BJ)": 1.33}, "band_edges_from_the_vacuum_eV": {"r²SCAN+rVV10": {"highest_filled": -5.0, "lowest_empty": -4.02}, "HSE06-D3(BJ)": {"highest_filled": -5.14, "lowest_empty": -3.81}}, "dipole_e_Å": -0.06}, {"state": "the arriving gas", "is": "a molecule of Si₃H₈", "lengths_Å": {"Si83–H92": 1.49}, "stiff_vibrations_per_cm": [2191, 2198, 2209, 2213, 2217, 2218, 2220, 2222], "bonded_neighbours_Å": {"Si83": "H93 1.49, H92 1.49, Si84 2.34, Si88 2.34", "H92": "Si83 1.49"}, "loewdin_charges_e": {"Si83": 0.24, "H92": -0.06, "mean of all atoms": 0.05}, "homo_lumo_gap_eV": {"r²SCAN+rVV10": 6.35, "HSE06-D3(BJ)": 6.88}}, {"state": "the path's start", "is": "a minimum", "energy_eV": -0.54, "lengths_Å": {"Si83–Ge8": 4.3, "H92–Ge4": 2.05, "Si83–H92": 1.53}, "bonded_neighbours_Å": {"Ge4": "Ge7 2.45, Ge16 2.45, Ge8 2.46", "Ge8": "Ge4 2.46, Ge5 2.50, Ge20 2.53", "Si83": "H93 1.49, H92 1.53, Si88 2.34, Si84 2.34", "H92": "Si83 1.53"}, "loewdin_charges_e": {"Ge4": 0.19, "Ge8": -0.13, "Si83": 0.27, "H92": -0.07, "mean of all atoms": 0.03}, "gap_eV": {"r²SCAN+rVV10": 1.25, "HSE06-D3(BJ)": 1.61}, "dipole_e_Å": 0.19}, {"state": "the saddle", "is": "a saddle", "energy_eV": 0.16, "lengths_Å": {"Si83–Ge8": 2.96, "H92–Ge4": 1.71, "Si83–H92": 1.72}, "angles_deg": {"H92–Si83–Ge8": 72, "Si83–H92–Ge4": 122}, "imaginary_wavenumber_per_cm": 162, "bonded_neighbours_Å": {"Ge4": "H92 1.71, Ge8 2.44, Ge16 2.44, Ge7 2.45", "Ge8": "Ge4 2.44, Ge20 2.47, Ge5 2.47, Si83 2.96", "Si83": "H93 1.49, H92 1.72, Si88 2.34, Si84 2.36, Ge8 2.96", "H92": "Ge4 1.71, Si83 1.72"}, "loewdin_charges_e": {"Ge4": 0.16, "Ge8": -0.18, "Si83": 0.33, "H92": -0.06, "mean of all atoms": 0.03}, "gap_eV": {"r²SCAN+rVV10": 1.02, "HSE06-D3(BJ)": 1.39}, "dipole_e_Å": 0.13}, {"state": "the path's end", "is": "a minimum", "energy_eV": -1.84, "lengths_Å": {"Si83–Ge8": 2.4, "H92–Ge4": 1.54, "Si83–H92": 3.7}, "bonded_neighbours_Å": {"Ge4": "H92 1.54, Ge16 2.43, Ge7 2.44, Ge8 2.45", "Ge8": "Si83 2.40, Ge5 2.44, Ge4 2.45, Ge20 2.46", "Si83": "H93 1.49, Si88 2.34, Si84 2.35, Ge8 2.40", "H92": "Ge4 1.54"}, "loewdin_charges_e": {"Ge4": 0.09, "Ge8": -0.01, "Si83": 0.11, "H92": -0.03, "mean of all atoms": 0.03}, "gap_eV": {"r²SCAN+rVV10": 2.1, "HSE06-D3(BJ)": 2.46}, "dipole_e_Å": -0.05}]}, "structures": {"about": "Positions in Å of the reacting groups and the atoms that hold them, with the vacuum along +z. The slab is periodic in its plane, so two bonded atoms may be printed a cell apart. The minima and saddles are r²SCAN+rVV10's.", "the path's start": "Ge4 2.20 4.56 14.91; Ge5 5.91 4.33 15.20; Ge7 0.02 5.63 15.17; Ge8 4.08 5.97 15.62; Ge16 2.02 2.81 13.20; Ge20 3.97 7.00 13.31; Si83 1.68 3.18 17.85; Si84 2.38 1.20 18.90; H85 1.73 1.18 20.24; H86 2.00 -0.01 18.15; H87 3.85 1.24 19.09; Si88 2.55 5.05 18.96; H89 2.02 6.32 18.43; H90 2.12 4.89 20.38; H91 4.03 5.03 18.90; H92 2.16 3.14 16.40; H93 0.20 3.25 17.76", "the saddle": "Ge4 2.10 4.44 14.96; Ge5 5.90 4.30 15.18; Ge7 -0.03 5.64 15.18; Ge8 4.01 5.88 15.43; Ge16 1.99 2.75 13.20; Ge20 4.03 7.10 13.29; Si83 2.86 4.65 17.87; Si84 2.85 2.57 18.98; H85 2.59 2.84 20.42; H86 1.83 1.64 18.44; H87 4.20 1.95 18.86; Si88 4.61 5.91 18.77; H89 4.31 7.35 18.53; H90 4.72 5.66 20.24; H91 5.90 5.54 18.14; H92 2.34 3.73 16.50; H93 1.56 5.34 18.08", "the path's end": "Ge4 2.01 4.24 15.16; Ge5 5.99 4.25 15.19; Ge7 0.00 5.63 15.18; Ge8 4.00 5.66 15.28; Ge16 2.00 2.81 13.20; Ge20 4.00 7.08 13.27; Si83 3.69 6.44 17.53; Si84 4.35 4.63 18.86; H85 3.78 4.78 20.22; H86 3.92 3.32 18.30; H87 5.83 4.62 18.98; Si88 4.64 8.28 18.61; H89 4.25 9.60 18.04; H90 4.12 8.20 20.00; H91 6.12 8.18 18.66; H92 1.98 3.34 16.42; H93 2.21 6.58 17.69"}, "run_times": ["relaxations with the learned potential PET-MAD and D3(BJ) (82 atoms): 18 s on 8 vCPUs (Intel Xeon).", "search for the step's paths with the learned potential PET-MAD and D3(BJ) (93 atoms): 1,439 s on 16 vCPUs (Intel Xeon).", "r²SCAN+rVV10 relaxation in our DFT code, with the learned potential PET-MAD choosing the steps, 4 runs (82 to 93 atoms): 108 to 199 s each on 16 vCPUs (AMD EPYC, Intel Xeon).", "r²SCAN+rVV10 single point in our DFT code, with a search for lower electronic states, 7 runs (82 to 93 atoms): 112 to 357 s each on 16 vCPUs (AMD EPYC, Intel Xeon, Intel Xeon 6975P-C).", "r²SCAN+rVV10 relaxation of a molecule in our DFT code, with the learned potential PET-MAD choosing the steps (11 atoms): 22 s on 8 vCPUs (AMD EPYC).", "r²SCAN+rVV10 single point of a molecule in our DFT code, with a search for lower electronic states (11 atoms): 31 s on 8 vCPUs (AMD EPYC).", "r²SCAN+rVV10 search for saddles and their ends in our DFT code, with the learned potential PET-MAD choosing the steps (93 atoms): 2,129 s on 16 vCPUs (AMD EPYC).", "rev-vdW-DF2 single point of a molecule in our DFT code, with a search for lower electronic states (11 atoms): 13 s on 8 vCPUs (AMD EPYC).", "RPBE single point of a molecule in our DFT code, with a search for lower electronic states (11 atoms): 8 s on 8 vCPUs (AMD EPYC).", "HSE06-D3(BJ) single point of a molecule in our DFT code, with a search for lower electronic states (11 atoms): 28 s on 8 vCPUs (AMD EPYC).", "rev-vdW-DF2 single point in our DFT code, with a search for lower electronic states (82 atoms): 182 s on 16 vCPUs (AMD EPYC).", "RPBE single point in our DFT code, with a search for lower electronic states (82 atoms): 160 s on 16 vCPUs (Intel Xeon).", "HSE06-D3(BJ) single point in our DFT code, with a search for lower electronic states (82 atoms): 23 s on one H200.", "rev-vdW-DF2 single points on 3 structures in our DFT code, with a search for lower electronic states (93 atoms): 257 s on 16 vCPUs (AMD EPYC).", "RPBE single points on 3 structures in our DFT code, with a search for lower electronic states (93 atoms): 256 s on 16 vCPUs (AMD EPYC).", "HSE06-D3(BJ) single points on 3 structures in our DFT code, with a search for lower electronic states (93 atoms): 85 s on one H100.", "r²SCAN+rVV10 force constants by finite differences in our DFT code, 4 runs (82 to 93 atoms): 974 to 3,052 s each on 16 vCPUs (AMD EPYC, Intel Xeon).", "r²SCAN+rVV10 force constants by finite differences in our DFT code (11 atoms): 328 s on 8 vCPUs (AMD EPYC).", "single points of a molecule or a capped cluster in HSE06-D3(BJ), ωB97M-V, r²SCAN+rVV10, in a triple-zeta basis, in our DFT code, 5 runs (11 to 29 atoms): 5 to 148 s each on 8 vCPUs (AMD EPYC, Intel Xeon)."]}